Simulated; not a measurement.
{"formula": "PbWO4", "space_group": "I4_1/a", "property": "effective masses", "method": {"name": "r²SCAN without spin–orbit coupling or phonons, as the bare bands' conductivity masses, averaged over each edge's carriers at 300 K", "program": "The DFT code and BoltzTraP2 26.3.1", "known_error": "Without spin–orbit coupling, masses in compounds of Tl, Pb, Bi, Po or At can be far off, and in our tests on two lead chalcogenides were about four times the measured ones or more."}, "notes": ["A carrier's mass is the harmonic mean over directions.", "The distance to the next band is the least at one k-point, among the states within 0.1 eV of the edge.", "Spin–orbit coupling on its heavy atoms can change the masses markedly.", "Coordinates of k are in the reciprocal axes of the conventional cell.", "The remaining notes are on the crystal's structure and ground state.", "In a wide-gap oxide of Ti, V, Nb, Ta, Mo or W, the gap in r²SCAN is typically 0 to 15% below the measured edge of absorption, by our tests.", "With spin–orbit coupling a gap in r²SCAN is usually too narrow, so it needn't be nearer the real one than the gap without."], "structure": {"origin_choice": 2, "cell": {"a": 5.481, "c": 12.03}, "sites": [["Pb", "4a", 0, 0.25, 0.125], ["W", "4b", 0, 0.25, 0.625], ["O", "16f", 0.1412, 0.0182, 0.7073]], "relaxed_in": "r²SCAN", "starting_structure": "a measured one from the Crystallography Open Database"}, "values": {"electron_mass_mₑ": 1.1, "electron_masses_by_direction_mₑ": {"in the ab plane": 0.78, "along c": 17}, "electron_density_of_states_mass_mₑ": 4.5, "effective_density_of_conduction_states_at_300_K_per_cm3": 2.4e+20, "conduction_bottom_at": "near k = (0.48, 0.02, 0)", "distance_to_the_next_conduction_band_eV": 0.38, "hole_mass_mₑ": 1.7, "hole_masses_by_direction_mₑ": {"in the ab plane": 1.3, "along c": 3.6}, "hole_density_of_states_mass_mₑ": 4.9, "effective_density_of_valence_states_at_300_K_per_cm3": 2.7e+20, "valence_top_at": "near k = (0.34, 0.4, 0)", "distance_to_the_next_valence_band_eV": 0.2}, "ground_state": {"method": "r²SCAN", "program": "dft", "energy_above_hull_meV_per_atom": 0, "magnetic_order": "none"}, "run_times": {"this_property": ["r²SCAN single point with band energies, 2 runs (12 atoms, 75 k-points): 7 s (bands at 2 k-points) and 12 s (bands at 49 k-points) on 4 vCPUs (AMD EPYC).", "r²SCAN single point with band energies, 5 runs (12 atoms, 75 k-points): from 9 s (bands at 245 k-points) to 13 s (bands at 272 k-points) on 16 vCPUs (AMD EPYC), summing to 52 s.", "BoltzTraP2, band interpolation and Boltzmann transport (12 atoms, 4 bands, 701 irreducible k-points): 29 s on 4 vCPUs (AMD EPYC).", "Together these used 17 vCPU-minutes."]}}